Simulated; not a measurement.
{"formula": "Cs2LiScCl6", "space_group": "R-3m", "property": "band gap", "method": {"name": "HSE06, without phonons or spin–orbit coupling, but for the values that name the coupling", "program": "dft", "known_error": "In our tests on ten ionic halides to which it gave 4 to 6 eV, HSE06 was 1.1 to 2.6 eV narrower than the measured band gap."}, "structure": {"cell": {"a": 7.224, "c": 35.647}, "sites": [["Cs", "6c", 0, 0, 0.1261], ["Cs", "6c", 0, 0, 0.2893], ["Li", "6c", 0, 0, 0.4109], ["Sc", "3a", 0, 0, 0], ["Sc", "3b", 0, 0, 0.5], ["Cl", "18h", 0.1588, 0.8412, 0.4583], ["Cl", "18h", 0.1627, 0.8373, 0.0401]], "relaxed_in": "r²SCAN+rVV10", "starting_structure": "a measured one from the Crystallography Open Database"}, "values": {"band_gap_eV": 5.41, "gap_type": "direct", "valence_top_at": "Γ", "conduction_bottom_at": "Γ", "least_direct_gap_eV": 5.41, "band_gap_with_spin_orbit_eV": 5.4}, "ground_state": {"method": "r²SCAN+rVV10", "program": "dft", "energy_above_hull_meV_per_atom": 0, "band_gap_eV": 4.27, "magnetic_order": "none"}, "notes_on_the_results": {"notes": ["The gap with spin–orbit coupling is HSE06's, less the 0.01 eV that the coupling takes from the gap in r²SCAN on this structure."]}, "run_times": {"this_property": ["HSE06 single point with band energies (20 atoms, 16 k-points, bands at 2 k-points): 25 s on 16 vCPUs (AMD EPYC).", "r²SCAN single point, 2 runs (20 atoms): 8 s (25 k-points) and 22 s (108 k-points) on 4 vCPUs (AMD EPYC).", "r²SCAN single point with band energies (20 atoms, 25 k-points, bands at 26 k-points): 11 s on 16 vCPUs (AMD EPYC).", "r²SCAN single point with band energies (20 atoms, 25 k-points, bands at 3 k-points): 10 s on 4 vCPUs (AMD EPYC).", "r²SCAN+SOC single point with band energies (20 atoms, 25 k-points, with a search for the band edges over many further k-points): 20 s on 16 vCPUs (AMD EPYC).", "Together these used 18 vCPU-minutes.", "Of these, the runs added for a study of the band edges with spin–orbit coupling (methods run: r²SCAN, r²SCAN+SOC) used 11 vCPU-minutes.", "A calculation may also rest on runs that weren't added for it."]}}